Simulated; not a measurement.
{"material": "HfGe₂ on β-Ga₂O₃(001)", "family": "contacts to zinc oxide and gallium oxide", "design": {"semiconductor": "beta-Ga2O3", "face": "(001)", "contact": "HfGe2"}, "name": "HfGe₂ on β-Ga₂O₃(001)", "semiconductor": "beta-Ga2O3", "semiconductor_face": "(001)", "contact": "HfGe2", "contact_structure": "C49", "contact_space_group": "Cmcm", "spin": "none, so any magnetic order is left out", "terminating_element": null, "segregated_element": null, "method": "Periodic cells of alternating semiconductor and contact, each with two interfaces and its own orientation of the contact, which takes the strain. The learned potential PET-MAD chose each cell's endings and arrangement. The DFT code then relaxed all but the semiconductor's middle in r²SCAN (PAW, 480 eV). A barrier joins r²SCAN's Fermi level to the bulk's HSE06 band edges through the electrostatic potential in that middle. It and the interface energy are means of the cell's two interfaces. The interface energy is against the bulk semiconductor and the strained contact, whose strain energy is the learned potential's, at the chemical potentials given, which are in the middle of any range that is left free, and against the pure element for any added atoms. That with no reservoir has each cell at the potentials that favour it least, of those that the two crystals allow. A relaxation has settled once its forces are under 0.12 eV/Å and the next step promises under 0.03 eV, or once they are under 0.35 eV/Å and two steps have gained under 0.03 eV.", "check_against_measurements": {"summary": "This method failed its comparison with measurements on such contacts. Against published electron barriers of 28 contacts on ZnO and β-Ga₂O₃, it was 0.57 eV off (root mean square), and 0.28 eV too low on average. The difference between two contacts was 0.75 eV off, which is worse than the 0.25 eV of predicting none, as it makes barriers vary with the metal far more than measured ones do. Compounds and interface energies are unchecked. That comparison came before the search was made to favour stoichiometric faces, and a rerun of most of its cases was still worse than predicting none. The calculated gaps of ZnO and β-Ga₂O₃ are only 2.50 and 4.19 eV, against a measured 3.35 (as quoted in Allen's thesis, University of Canterbury, 2008) and 4.88 (as quoted by Mock et al., Physical Review B 96, 245205, 2017), so hole barriers are probably too low. So these values are this method's, and aren't known to be a real contact's.", "properties": {}}, "notes": ["every interface is clean and at 0 K; the search lets the outer 3 to 4 Å of each crystal mix, which for a reactive metal can take up most or all of the contact, as that may be only 11 Å thick", "the search is short and can miss the lowest arrangement, and the barriers have no image lowering or band bending", "the k-mesh is shifted to leave out the zone's centre, so states at a band's very edge aren't sampled; a negative barrier means that the Fermi level lies in the band, and its size is rough", "in choosing the cells, any more or less O than a stoichiometric face has was priced at whichever end of the semiconductor's range of chemical potentials favours it least"], "caution": "Some of these results are doubtful; see the notes after them.", "electron_barrier_eV": 0.04, "hole_barrier_eV": 4.15, "hse06_band_gap_eV": 4.19, "interface_energy_J_per_m2": 0.43, "interface_energy_with_no_reservoir_J_per_m2": 1.09, "values_are": "means over the cells", "cells_without_a_result": 0, "barrier_standard_error_eV": 0.27, "barrier_standard_error_is": "from the 0.27 eV by which such a contact's cells usually scatter", "chemical_potentials_against_the_elements_eV": {"Ga": -2.61, "O": -1.74, "Hf": -0.72, "Ge": -0.36}, "cells": [{"contact_face": "(001)", "contact_strains_percent": [1.7, -3.5], "area_angstrom2": 55.9, "formula": "Ga48Ge28Hf18O73", "electron_barrier_eV": 0.04, "hole_barrier_eV": 4.15, "interface_energy_J_per_m2": 0.43, "rough_electron_barriers_at_the_semiconductors_upper_and_lower_faces_from_the_field_in_its_middle_eV": [-0.15, 0.22], "k_mesh": [4, 4, 1], "largest_force_eV_per_angstrom": 0.106, "relaxation_settled": true, "thickest_mixed_layer_angstrom": 1.6, "contact_atoms": 46, "contact_atoms_over_3.6_angstrom_from_the_semiconductors": 29, "structure_from_the_learned_potential": {"lattice_angstrom": [[4.557, 6.128, 0.0], [-4.557, 6.128, 0.0], [-0.776, -0.01, 39.014]], "species": ["Ge", "Ge", "Ge", "Hf", "Ge", "Hf", "Ge", "Hf", "Ge", "Ge", "Ge", "Hf", "Ga", "Hf", "O", "Ga", "O", "O", "Hf", "Ga", "O", "O", "O", "Ga", "Ga", "Ga", "O", "O", "O", "O", "O", "O", "Ga", "Ga", "Ga", "O", "O", "O", "Ga", "Ga", "Ga", "O", "O", "O", "O", "O", "O", "Ga", "Ga", "Ga", "O", "O", "O", "Ga", "Ga", "Ga", "O", "O", "O", "O", "O", "O", "Ga", "Ga", "Ga", "O", "O", "O", "Ga", "Ga", "Ga", "O", "O", "O", "O", "O", "O", "Ga", "Ga", "Ga", "O", "O", "O", "Ga", "Ga", "Ga", "O", "O", "O", "O", "O", "O", "Ga", "Ga", "Ga", "O", "O", "O", "Ga", "Ga", "Ga", "O", "O", "O", "O", "O", "O", "Ga", "Ga", "Ga", "O", "O", "O", "Ga", "Ga", "Ga", "O", "O", "O", "O", "O", "O", "Ga", "Ga", "Ga", "Ga", "O", "O", "O", "Ga", "O", "O", "Ga", "O", "Hf", "O", "Hf", "Ge", "Hf", "Ge", "Hf", "Ge", "Ge", "Ge", "Ge", "Hf", "Hf", "Ge", "Ge", "Ge", "Ge", "Hf", "Hf", "Ge", "Ge", "Ge", "Ge", "Hf", "Hf", "Ge", "Ge", "Ge", "Ge", "Hf", "Hf", "Ge", "Ge"], "cartesian_positions_angstrom": [[-3.326, 4.741, -15.506], [2.138, 7.68, -15.495], [0.08, 4.599, -15.47], [0.729, 1.488, -15.408], [-0.947, 7.811, -15.357], [3.013, 4.564, -15.328], [-2.105, 6.122, -13.636], [-1.576, 3.443, -13.656], [3.258, 6.833, -13.558], [0.26, 9.207, -13.376], [1.248, 3.398, -13.352], [0.631, 6.16, -13.085], [-1.615, 8.058, -12.183], [0.265, 11.606, -11.941], [0.66, 5.749, -11.08], [-1.682, 3.403, -10.71], [3.334, 6.063, -10.667], [-3.077, 6.305, -10.607], [1.302, 3.717, -10.594], [0.07, 9.55, -10.202], [-1.566, 8.43, -10.158], [-0.022, 2.444, -10.004], [1.525, 8.374, -9.979], [1.66, 6.576, -9.56], [-1.64, 6.586, -9.34], [0.008, 0.58, -9.314], [-1.498, 4.704, -8.972], [1.598, 4.699, -8.856], [0.033, 10.775, -8.704], [-0.004, 6.75, -8.262], [3.049, 6.764, -8.108], [-3.059, 6.797, -8.053], [-0.018, 4.82, -7.494], [-3.051, 4.782, -7.411], [3.073, 4.818, -7.392], [-1.5, 9.019, -7.202], [-0.004, 2.925, -7.19], [1.516, 9.018, -7.142], [0.007, 8.029, -6.826], [3.042, 8.095, -6.779], [1.521, 2.019, -6.744], [-1.517, 5.176, -6.314], [0.008, 11.353, -6.245], [1.506, 5.166, -6.306], [3.042, 7.606, -5.037], [-0.004, 7.588, -5.06], [-3.037, 7.614, -5.026], [-1.519, 4.751, -4.484], [0.0, 10.878, -4.484], [1.519, 4.751, -4.484], [-1.519, 9.885, -4.196], [0.0, 3.757, -4.196], [1.519, 9.885, -4.196], [-1.519, 7.976, -3.866], [0.0, 1.848, -3.866], [1.519, 7.976, -3.866], [-1.519, 6.085, -3.178], [0.0, 12.213, -3.178], [1.519, 6.085, -3.178], [3.038, 8.141, -2.462], [0.0, 8.141, -2.462], [-3.038, 8.141, -2.462], [3.038, 6.251, -1.775], [0.0, 6.251, -1.775], [-3.038, 6.251, -1.775], [3.038, 4.341, -1.445], [0.0, 4.341, -1.445], [-3.038, 4.341, -1.445], [-1.519, 3.348, -1.156], [0.0, 9.476, -1.156], [1.519, 3.348, -1.156], [-1.519, 6.604, -0.616], [0.0, 0.476, -0.616], [1.519, 6.604, -0.616], [-1.519, 2.88, 0.616], [0.0, 9.008, 0.616], [1.519, 2.88, 0.616], [-1.519, 6.136, 1.156], [0.0, 0.008, 1.156], [1.519, 6.136, 1.156], [3.038, 5.143, 1.445], [0.0, 5.143, 1.445], [-3.038, 5.143, 1.445], [-1.519, 9.361, 1.775], [0.0, 3.233, 1.775], [1.519, 9.361, 1.775], [-1.519, 7.471, 2.462], [0.0, 1.343, 2.462], [1.519, 7.471, 2.462], [-1.519, 3.399, 3.178], [0.0, 9.527, 3.178], [1.519, 3.399, 3.178], [3.038, 7.636, 3.866], [0.0, 7.636, 3.866], [-3.038, 7.636, 3.866], [3.038, 5.727, 4.196], [0.0, 5.727, 4.196], [-3.038, 5.727, 4.196], [-1.519, 4.734, 4.484], [0.0, 10.861, 4.484], [1.519, 4.734, 4.484], [-1.53, 7.996, 5.063], [0.006, 1.872, 5.031], [1.522, 7.992, 5.063], [-1.493, 4.261, 6.255], [0.005, 10.443, 6.313], [1.492, 4.344, 6.281], [0.025, 1.404, 6.765], [-1.547, 7.51, 6.81], [1.527, 7.514, 6.814], [-0.013, 6.611, 7.218], [3.069, 6.595, 7.227], [-3.053, 6.558, 7.264], [2.992, 4.683, 7.394], [-2.968, 4.63, 7.429], [-0.018, 4.71, 7.485], [0.122, 2.709, 8.093], [-1.578, 8.881, 8.125], [1.514, 8.813, 8.204], [-1.546, 4.729, 8.78], [1.536, 4.87, 8.835], [0.06, 10.851, 8.886], [-0.09, 8.958, 9.304], [-1.349, 2.968, 9.325], [1.521, 2.996, 9.532], [-4.372, 6.142, 9.984], [3.188, 7.332, 10.075], [0.06, 7.365, 10.173], [-3.034, 7.314, 10.443], [1.394, 6.072, 10.441], [0.042, 3.32, 10.696], [-1.501, 9.399, 10.797], [-1.307, 7.287, 11.58], [-0.305, 11.897, 11.769], [-0.454, 1.863, 12.043], [-2.13, 2.913, 12.196], [2.732, 4.595, 12.311], [0.543, 3.663, 13.943], [-2.345, 3.441, 14.072], [2.602, 6.673, 14.158], [-0.155, 6.437, 14.149], [-2.976, 6.353, 14.054], [-0.575, 9.249, 14.168], [0.48, 10.936, 15.899], [-1.829, 7.816, 15.894], [2.261, 4.56, 16.0], [-0.074, 1.547, 15.947], [1.43, 7.688, 16.056], [-0.701, 4.543, 16.008], [-0.653, 9.378, 17.901], [-2.961, 6.298, 17.877], [-2.408, 3.464, 17.902], [-0.166, 6.498, 17.917], [2.85, 6.51, 17.882], [0.609, 3.407, 17.896], [0.485, 10.917, 19.776], [-1.814, 7.843, 19.755], [2.236, 4.585, 19.784], [-0.058, 1.501, 19.79], [1.531, 7.64, 19.774], [-0.722, 4.541, 19.781], [-0.678, 9.371, 21.639], [-2.953, 6.298, 21.699], [-2.39, 3.45, 21.642], [-0.163, 6.5, 21.612], [2.814, 6.508, 21.71], [0.637, 3.393, 21.715]]}, "structure_relaxed_in_r2scan": {"lattice_angstrom": [[4.557, 6.128, 0.0], [-4.557, 6.128, 0.0], [-0.868, 0.024, 38.979]], "species": ["Ge", "Ge", "Ge", "Hf", "Ge", "Hf", "Ge", "Hf", "Ge", "Ge", "Ge", "Hf", "Ga", "Hf", "O", "Ga", "O", "O", "Hf", "Ga", "O", "O", "O", "Ga", "Ga", "Ga", "O", "O", "O", "O", "O", "O", "Ga", "Ga", "Ga", "O", "O", "O", "Ga", "Ga", "Ga", "O", "O", "O", "O", "O", "O", "Ga", "Ga", "Ga", "O", "O", "O", "Ga", "Ga", "Ga", "O", "O", "O", "O", "O", "O", "Ga", "Ga", "Ga", "O", "O", "O", "Ga", "Ga", "Ga", "O", "O", "O", "O", "O", "O", "Ga", "Ga", "Ga", "O", "O", "O", "Ga", "Ga", "Ga", "O", "O", "O", "O", "O", "O", "Ga", "Ga", "Ga", "O", "O", "O", "Ga", "Ga", "Ga", "O", "O", "O", "O", "O", "O", "Ga", "Ga", "Ga", "O", "O", "O", "Ga", "Ga", "Ga", "O", "O", "O", "O", "O", "O", "Ga", "Ga", "Ga", "Ga", "O", "O", "O", "Ga", "O", "O", "Ga", "O", "Hf", "O", "Hf", "Ge", "Hf", "Ge", "Hf", "Ge", "Ge", "Ge", "Ge", "Hf", "Hf", "Ge", "Ge", "Ge", "Ge", "Hf", "Hf", "Ge", "Ge", "Ge", "Ge", "Hf", "Hf", "Ge", "Ge", "Ge", "Ge", "Hf", "Hf", "Ge", "Ge"], "cartesian_positions_angstrom": [[-3.271, 4.741, -15.495], [2.219, 7.639, -15.508], [0.069, 4.618, -15.463], [0.75, 1.487, -15.397], [-0.951, 7.782, -15.382], [3.062, 4.566, -15.325], [-2.127, 6.119, -13.57], [-1.554, 3.423, -13.637], [3.314, 6.829, -13.539], [0.311, 9.232, -13.461], [1.237, 3.489, -13.398], [0.622, 6.252, -13.153], [-1.582, 8.163, -12.236], [0.223, 11.54, -11.893], [0.664, 5.771, -11.108], [-1.698, 3.38, -10.698], [3.315, 6.064, -10.617], [-3.113, 6.266, -10.577], [1.266, 3.732, -10.639], [0.025, 9.505, -10.158], [-1.575, 8.412, -10.067], [-0.025, 2.45, -9.974], [1.526, 8.385, -9.918], [1.667, 6.562, -9.615], [-1.66, 6.597, -9.354], [0.007, 0.603, -9.315], [-1.513, 4.721, -8.908], [1.571, 4.704, -8.847], [0.024, 10.749, -8.659], [-0.021, 6.757, -8.225], [3.055, 6.767, -8.083], [-3.071, 6.793, -8.022], [-0.02, 4.843, -7.513], [-3.047, 4.795, -7.414], [3.067, 4.834, -7.406], [-1.505, 9.041, -7.116], [-0.008, 2.95, -7.127], [1.514, 9.033, -7.065], [0.003, 8.032, -6.83], [3.041, 8.095, -6.782], [1.514, 2.019, -6.746], [-1.517, 5.189, -6.281], [0.004, 11.373, -6.219], [1.505, 5.181, -6.285], [3.043, 7.622, -5.014], [-0.003, 7.606, -5.036], [-3.039, 7.63, -5.004], [-1.519, 4.751, -4.484], [0.0, 10.878, -4.484], [1.519, 4.751, -4.484], [-1.519, 9.885, -4.196], [0.0, 3.757, -4.196], [1.519, 9.885, -4.196], [-1.519, 7.976, -3.866], [0.0, 1.848, -3.866], [1.519, 7.976, -3.866], [-1.519, 6.085, -3.178], [0.0, 12.213, -3.178], [1.519, 6.085, -3.178], [3.038, 8.141, -2.462], [0.0, 8.141, -2.462], [-3.038, 8.141, -2.462], [3.038, 6.251, -1.775], [0.0, 6.251, -1.775], [-3.038, 6.251, -1.775], [3.038, 4.341, -1.445], [0.0, 4.341, -1.445], [-3.038, 4.341, -1.445], [-1.519, 3.348, -1.156], [0.0, 9.476, -1.156], [1.519, 3.348, -1.156], [-1.519, 6.604, -0.616], [0.0, 0.476, -0.616], [1.519, 6.604, -0.616], [-1.519, 2.88, 0.616], [0.0, 9.008, 0.616], [1.519, 2.88, 0.616], [-1.519, 6.136, 1.156], [0.0, 0.008, 1.156], [1.519, 6.136, 1.156], [3.038, 5.143, 1.445], [0.0, 5.143, 1.445], [-3.038, 5.143, 1.445], [-1.519, 9.361, 1.775], [0.0, 3.233, 1.775], [1.519, 9.361, 1.775], [-1.519, 7.471, 2.462], [0.0, 1.343, 2.462], [1.519, 7.471, 2.462], [-1.519, 3.399, 3.178], [0.0, 9.527, 3.178], [1.519, 3.399, 3.178], [3.038, 7.636, 3.866], [0.0, 7.636, 3.866], [-3.038, 7.636, 3.866], [3.038, 5.727, 4.196], [0.0, 5.727, 4.196], [-3.038, 5.727, 4.196], [-1.519, 4.734, 4.484], [0.0, 10.861, 4.484], [1.519, 4.734, 4.484], [-1.523, 7.983, 5.039], [0.008, 1.853, 5.012], [1.524, 7.982, 5.042], [-1.483, 4.251, 6.238], [0.017, 10.442, 6.289], [1.515, 4.307, 6.252], [0.038, 1.391, 6.766], [-1.519, 7.51, 6.813], [1.536, 7.528, 6.822], [0.01, 6.577, 7.14], [3.072, 6.576, 7.156], [-3.025, 6.538, 7.176], [3.006, 4.663, 7.398], [-2.948, 4.618, 7.451], [0.014, 4.681, 7.485], [0.14, 2.695, 8.074], [-1.522, 8.88, 8.093], [1.524, 8.832, 8.176], [-1.497, 4.709, 8.766], [1.559, 4.841, 8.795], [0.098, 10.883, 8.866], [-0.077, 8.99, 9.346], [-1.301, 2.959, 9.357], [1.572, 2.956, 9.555], [-4.351, 6.175, 10.0], [3.176, 7.305, 10.015], [0.132, 7.349, 10.108], [-2.875, 7.229, 10.247], [1.492, 6.097, 10.404], [0.083, 3.216, 10.701], [-1.448, 9.436, 10.74], [-1.259, 7.051, 11.476], [-0.286, 11.925, 11.75], [-0.564, 1.864, 12.15], [-2.204, 2.942, 12.162], [2.772, 4.596, 12.288], [0.489, 3.652, 13.956], [-2.428, 3.453, 14.068], [2.591, 6.635, 14.17], [-0.261, 6.451, 14.121], [-3.04, 6.323, 14.071], [-0.64, 9.252, 14.19], [0.436, 10.945, 15.932], [-1.899, 7.814, 15.905], [2.193, 4.572, 16.013], [-0.141, 1.552, 15.99], [1.372, 7.682, 16.003], [-0.785, 4.575, 15.99], [-0.716, 9.374, 17.87], [-3.016, 6.308, 17.871], [-2.466, 3.448, 17.858], [-0.199, 6.5, 17.895], [2.808, 6.51, 17.878], [0.56, 3.426, 17.882], [0.437, 10.913, 19.746], [-1.859, 7.86, 19.755], [2.191, 4.594, 19.793], [-0.1, 1.526, 19.795], [1.493, 7.631, 19.759], [-0.78, 4.552, 19.753], [-0.727, 9.369, 21.65], [-3.002, 6.32, 21.679], [-2.451, 3.45, 21.614], [-0.194, 6.499, 21.6], [2.794, 6.5, 21.692], [0.578, 3.432, 21.716]]}}], "notes_on_the_results": {"notes": ["in cell 1 one or more of the contact's atoms have at least four O neighbours, as in their oxide, which the mixed layer's thickness can miss; the barrier is that of this reacted interface", "at electron barriers under 0.31 eV the Fermi level is inside r²SCAN's own conduction band, whose electrons may hold the barrier up", "in its cell the two crystals have mixed, so the interface isn't abrupt: the barrier there is that of the mixed layer found, and not of the contact's own crystal and face, and the interface energy includes the heat of that reaction, as far as this thin cell and short search let it go", "the search could add or remove atoms at the chemical potentials given, as if from a reservoir, and the interface energy includes what that gained; had the two crystals been their only source, with pure elements left over, the same cells would give 1.09 J/m², or less if those elements reacted in turn", "the valence edge is the highest level on the k-mesh, without spin–orbit coupling, so the gap and the hole barrier may be a little over this method's converged values"]}, "run_times": ["structure search with the learned potential PET-MAD (167 atoms): 702 s on 16 vCPUs (AMD EPYC).", "r²SCAN relaxation (167 atoms): 205 s on 16 vCPUs (AMD EPYC).", "r²SCAN single point (167 atoms): 844 s on 16 vCPUs (AMD EPYC)."]}